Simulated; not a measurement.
{"property": "core-level binding energies and their shifts (XPS)", "surface": "bare α-Al₂O₃(0001)", "species": "WOCl4 (tetrachlorooxotungsten), after a reaction on the surface. It is split into Cl2OW (bonded to the surface's Al and O) and 2 × Cl (bonded to the surface's Al). Within the adsorbate 2 W–Cl bonds opened. Within the slab 2 Al–O bonds opened and 1 Al–O bond formed.", "structure_from": "r²SCAN+rVV10 in our DFT code relaxed it, after a search with a learned potential. That search was for the whole adsorbate and met this product on the way, so other products may lie lower, and the barrier to it wasn't calculated. In that functional it lies at -3.21 eV from the clean slab and the free adsorbate.", "series": ["Core levels of the products of the adsorption of compounds of W on bare α-Al₂O₃(0001), changing the ligands", "Core levels of the products of the adsorption of WOCl4 on bare oxides, changing the oxide", "Core levels of the products of the adsorption of WOCl4 on α-Al₂O₃(0001), changing how the surface is ended"], "slab": "The slab was cut from the bulk crystal, with 4 Al–O₃–Al layers, of which the lowest is held. Its back is bare and relaxed. Here its cell has 56 Al, 85 O, W and 4 Cl in all, on 1.37 nm², which makes 0.73 of the added species per nm².", "definition": "A binding energy is the energy that takes one electron out of that atom's core shell, with the other electrons relaxed and the nuclei held, as in the main line of an X-ray photoelectron spectrum (XPS). It counts from the clean face's vacuum level, with the substrate's own lines held where they are on the clean face, as spectra are aligned in practice. A measured spectrum counts from the sample's Fermi level, and so lies several eV lower, so it's the distances between the lines here, the substrate's included, that compare with one. A shift is this line less the other, so that a positive one is a higher binding energy. Its initial-state part is the change in the depth of the shell's Kohn–Sham level without a hole, and its final-state part is the rest, which is negative where the hole is better screened. Satellites, multiplets and vibrations are left out.", "method": "Plane-wave PAW DFT in VASP 6.6.1, in r²SCAN, HSE06 and PBEsol, all on that one structure, with a cutoff of 450 eV, real-space projectors, Gaussian smearing of 0.05 eV, the Γ point, and the Coulomb kernel cut off across the vacuum. The PAW files are Al_GW, O, W_sv_GW and Cl_GW. Each energy is the difference of two self-consistent total energies, with and without the hole (ΔSCF). The hole is spherical and has no spin, and the rest of the core is frozen. The runs have no spin. The electron leaves the slab. Our own classical correction turns the thin slab, with a hole in every cell, into a thick solid with one hole. It treats the hole as a charge in a layered dielectric (after Komsa and Pasquarello, Phys. Rev. Lett. 110, 095505, 2013), whose permittivity is the slab's own answer to a field in r²SCAN. With a hole the bands' fillings are held, with few or no empty bands, so VASP's warnings of too few bands and of their order are expected. The energy is minimised until a step gains under 3 meV, or for at most 16 steps (twice, if those still gain over 30), in PBEsol from the ground state's orbitals, and then in each other functional from the last one's. That aims at the state which grows out of the ground state, though where the hole pulls an empty level down, electrons can drift into it. Charges are Bader's, from critic2, and count the hole's own. They're only a rough guide to a shift, since a hole makes its atom's basin swell, and the border between two atoms of one element moves easily. So a species' gain of Bader electrons overstates what the hole draws from the slab, most of all where its atom is bonded to the surface. A bond here is a distance within about 0.4 Å of the sum of two covalent radii.", "scale": "The calculation gives only differences, so each functional is made to match one measured line of each element, which no shift depends on: W 4f7/2 at 31.4 eV from the Fermi level in tungsten (as given by the X-Ray Data Booklet), with HSE06 made to match r²SCAN on a smaller cell of it; Cl 2p3/2 at 207.39 eV in HCl gas (as given by Beach, 1985); O 1s at 539.9 eV in H2O gas (as given by Ozaki et al., 2016); Al 2p3/2 at 72.7 eV from the Fermi level in aluminium (as given by Preobrajenski et al., 2021), with HSE06 made to match r²SCAN on AlCl3 gas instead. ", "known_errors": "Our lab check was on OH, water and small molecules on oxides, half of them on TiO₂. r²SCAN missed 14 measured shifts between two lines of one element in one sample by 0.30 eV on average, or 11% of their mean size (HSE06 by 0.31 eV and PBEsol by 0.29 eV), and by 1.1 at most, and had the right sign in 14 of the 14 of 0.2 eV or more. It missed 4 distances between lines of unlike elements by 0.34 eV on average, or 0.16% (HSE06 by 0.26 eV and PBEsol by 0.53 eV), and by 0.5 at most. That met our own marks. It had no case like this one, with such a species on this sort of substrate, so these values' errors may be larger. A transition metal's own line in a compound is less sure: r²SCAN missed 6 measured shifts of Ti, Cr, Fe and Co between gases by 0.45 eV on average, or 18% (HSE06 by 0.30 eV). The scale of W and Al is set in a metallic crystal, and carries over to other materials less well. On such scales r²SCAN's binding energies of gases were off from measurements by -0.1 to +0.1 eV for Sn, -1.2 to -0.3 eV for Ti, -1.1 to -0.3 eV for Cr, +0.3 to +0.4 eV for Fe and +0.2 to +0.9 eV for Co (at most 0.3%), and no other element was tested. A distance between such a line and another element's has that error too, and shifts between like compounds should be surer. On the molecules by which we chose the PAW files, r²SCAN's shifts differed on average from those of all-electron PySCF, whose whole core relaxes, by 0.07 eV for W (1%; 4 molecules; 0.03 eV in the final-state part alone), 0.09 eV for Cl (3%; 7 molecules; 0.03 eV in the final-state part alone), 0.03 eV for O (2%; 8 molecules; 0.05 eV in the final-state part alone) and 0.15 eV for Al (6%; 6 molecules; 0.09 eV in the final-state part alone). In tests on a few insulators and semiconductors, a line moved by 0.03 eV on average and 0.16 at most with the holes twice as far apart, at the same coverage (21 holes, in PBEsol); by 0.03 eV on average and 0.10 at most with a thicker slab (9 holes, in PBEsol); by 0.01 eV on average and 0.08 at most with a finer k-mesh (15 holes, in PBEsol); by 0.03 eV on average and 0.13 at most with a cutoff of 600 eV and exact projectors (9 holes, in r²SCAN). Between our thin slabs of one compound, the distance of the substrate's own lines from each other varies by up to about 0.4 eV (0.7 in SrTiO₃). No shift of a surface species from a free molecule was checked against measurements, and such a one also has the error of the face's vacuum level. The lines are for this coverage, and include the field of the species in the other cells. In three PBEsol tests outside metals, a quarter of the coverage moved a line by 0.14 to 0.37 eV, or 14 to 27% of the species' change to the vacuum level. A line also depends on its structure: bonds 0.02 Å shorter moved one molecule's Hf 4f by 0.22 eV.", "not_calculated": "The lines of 2 further sorts of atom in or beside the species.", "substrate": {"about": "Its own lines are of a hole on one atom near the clean slab's middle, which is only 3 Å under its outermost atoms, moved by their initial-state shifts to the mean of that element's atoms there.", "binding_energy_eV": {"Al 2p3/2": {"r²SCAN": 78.69, "HSE06": 78.57, "PBEsol": 78.47}, "O 1s": {"r²SCAN": 535.34, "HSE06": 535.24, "PBEsol": 535.46}}, "electronic_permittivity_in_the_slab's_middle_in_r²SCAN": 3.2, "change_of_the_vacuum_level_from_the_clean_face's_in_r²SCAN_eV": 1.15}, "lines": [{"line": "W 4f7/2", "atom": "W1", "which_is": "W in Cl2OW, bonded to O and 2 Cl, and to 2 O of the surface", "atoms_like_it_with_itself": 1, "bond_lengths_ang": {"O": [1.68], "Cl": [2.24, 2.57], "surface O": [1.76, 2.03]}, "height_over_the_clean_face's_outermost_heavy_atom_ang": 2.1, "doubt": "Its energy was slow to settle, probably as electrons drifted into a level that the hole pulls down. So every functional's value may include some or all of that transfer, and a measured line may be split, or lie higher. ", "binding_energy_eV": {"r²SCAN": 40.74, "HSE06": 41.12, "PBEsol": 40.32}, "shifts": [{"from": "free WOCl4's W bonded to O and 4 Cl", "eV": {"r²SCAN": -2.14, "HSE06": -2.06, "PBEsol": -2.1}, "initial-state_part_in_r²SCAN_eV": -1.17, "final-state_part_in_r²SCAN_eV": -0.97}], "in_r²SCAN": {"bader_charge_without_and_with_the_hole_e": [2.74, 2.52], "species'_gain_of_bader_electrons_with_the_hole": 0.55, "correction_for_the_hole's_images_already_included_eV": 2.45}}, {"line": "Cl 2p3/2", "atom": "Cl2", "which_is": "Cl, bonded to Al of the surface", "atoms_like_it_with_itself": 2, "bond_lengths_ang": {"surface Al": [2.13]}, "height_over_the_clean_face's_outermost_heavy_atom_ang": 2.6, "binding_energy_eV": {"r²SCAN": 202.98, "HSE06": 202.95, "PBEsol": 203.04}, "shifts": [{"from": "free WOCl4's Cl bonded to W", "eV": {"r²SCAN": -3.03, "HSE06": -3.1, "PBEsol": -2.98}, "initial-state_part_in_r²SCAN_eV": -2.9, "final-state_part_in_r²SCAN_eV": -0.13}], "in_r²SCAN": {"bader_charge_without_and_with_the_hole_e": [-0.83, 0.02], "species'_gain_of_bader_electrons_with_the_hole": 0.14, "range_of_the_like_atoms'_initial-state_shifts_from_this_one_eV": [0.0, 0.26], "correction_for_the_hole's_images_already_included_eV": 2.5}}, {"line": "O 1s", "atom": "O3", "which_is": "O in Cl2OW, bonded to W", "atoms_like_it_with_itself": 1, "bond_lengths_ang": {"W": [1.68]}, "height_over_the_clean_face's_outermost_heavy_atom_ang": 2.4, "doubt": "Its energy was slow to settle, probably as electrons drifted into a level that the hole pulls down. So every functional's value may include some or all of that transfer, and a measured line may be split, or lie higher. ", "binding_energy_eV": {"r²SCAN": 536.71, "HSE06": 536.79, "PBEsol": 536.75}, "shifts": [{"from": "the substrate's own line", "eV": {"r²SCAN": 1.37, "HSE06": 1.55, "PBEsol": 1.29}, "initial-state_part_in_r²SCAN_eV": 2.29, "final-state_part_in_r²SCAN_eV": -0.92}, {"from": "free WOCl4's O bonded to W", "eV": {"r²SCAN": -2.14, "HSE06": -2.14, "PBEsol": -2.12}, "initial-state_part_in_r²SCAN_eV": -1.24, "final-state_part_in_r²SCAN_eV": -0.9}], "in_r²SCAN": {"bader_charge_without_and_with_the_hole_e": [-0.76, -0.5], "species'_gain_of_bader_electrons_with_the_hole": 0.34, "correction_for_the_hole's_images_already_included_eV": 2.48}}, {"line": "Cl 2p3/2", "atom": "Cl4", "which_is": "Cl in Cl2OW, bonded to W, and to Al of the surface", "atoms_like_it_with_itself": 1, "bond_lengths_ang": {"W": [2.57], "surface Al": [2.19]}, "height_over_the_clean_face's_outermost_heavy_atom_ang": 2.6, "binding_energy_eV": {"r²SCAN": 205.0, "HSE06": 205.04, "PBEsol": 204.99}, "shifts": [{"from": "free WOCl4's Cl bonded to W", "eV": {"r²SCAN": -1.0, "HSE06": -1.01, "PBEsol": -1.02}, "initial-state_part_in_r²SCAN_eV": -0.53, "final-state_part_in_r²SCAN_eV": -0.47}], "in_r²SCAN": {"bader_charge_without_and_with_the_hole_e": [-0.7, 0.02], "species'_gain_of_bader_electrons_with_the_hole": 0.23, "correction_for_the_hole's_images_already_included_eV": 2.5}}, {"line": "Cl 2p3/2", "atom": "Cl5", "which_is": "Cl in Cl2OW, bonded to W", "atoms_like_it_with_itself": 1, "bond_lengths_ang": {"W": [2.24]}, "height_over_the_clean_face's_outermost_heavy_atom_ang": 4.1, "doubt": "Its energy was slow to settle, probably as electrons drifted into a level that the hole pulls down. So every functional's value may include some or all of that transfer, and a measured line may be split, or lie higher. ", "binding_energy_eV": {"r²SCAN": 204.35, "HSE06": 204.4, "PBEsol": 204.38}, "shifts": [{"from": "free WOCl4's Cl bonded to W", "eV": {"r²SCAN": -1.66, "HSE06": -1.65, "PBEsol": -1.64}, "initial-state_part_in_r²SCAN_eV": -0.87, "final-state_part_in_r²SCAN_eV": -0.79}], "in_r²SCAN": {"bader_charge_without_and_with_the_hole_e": [-0.43, 0.15], "species'_gain_of_bader_electrons_with_the_hole": 0.3, "correction_for_the_hole's_images_already_included_eV": 2.6}}, {"line": "O 1s", "atom": "O6", "which_is": "surface O bonded to 2 Al, and to W of the species", "atoms_like_it_with_itself": 1, "bond_lengths_ang": {"Al": [1.85, 1.94], "species W": [2.03]}, "height_over_the_clean_face's_outermost_heavy_atom_ang": 0.2, "binding_energy_eV": {"r²SCAN": 536.91, "HSE06": 536.89, "PBEsol": 536.96}, "shifts": [{"from": "the substrate's own line", "eV": {"r²SCAN": 1.57, "HSE06": 1.66, "PBEsol": 1.5}, "initial-state_part_in_r²SCAN_eV": 1.94, "final-state_part_in_r²SCAN_eV": -0.37}], "in_r²SCAN": {"bader_charge_without_and_with_the_hole_e": [-1.5, -0.91], "correction_for_the_hole's_images_already_included_eV": 2.35}}, {"line": "Al 2p3/2", "atom": "Al7", "which_is": "surface Al bonded to 3 O, and to Cl of the species", "atoms_like_it_with_itself": 1, "bond_lengths_ang": {"O": [1.75, 1.76, 1.77], "species Cl": [2.13]}, "height_over_the_clean_face's_outermost_heavy_atom_ang": 0.5, "binding_energy_eV": {"r²SCAN": 78.03, "HSE06": 77.96, "PBEsol": 77.91}, "shifts": [{"from": "the substrate's own line", "eV": {"r²SCAN": -0.66, "HSE06": -0.62, "PBEsol": -0.57}, "initial-state_part_in_r²SCAN_eV": -0.94, "final-state_part_in_r²SCAN_eV": 0.28}], "in_r²SCAN": {"bader_charge_without_and_with_the_hole_e": [2.47, 2.9], "correction_for_the_hole's_images_already_included_eV": 2.31}}, {"line": "Al 2p3/2", "atom": "Al8", "which_is": "surface Al bonded to 3 O, and to Cl of the species", "atoms_like_it_with_itself": 1, "bond_lengths_ang": {"O": [1.7, 1.7, 1.85], "species Cl": [2.19]}, "height_over_the_clean_face's_outermost_heavy_atom_ang": 0.4, "binding_energy_eV": {"r²SCAN": 79.08, "HSE06": 79.03, "PBEsol": 78.91}, "shifts": [{"from": "the substrate's own line", "eV": {"r²SCAN": 0.38, "HSE06": 0.46, "PBEsol": 0.43}, "initial-state_part_in_r²SCAN_eV": 0.17, "final-state_part_in_r²SCAN_eV": 0.21}], "in_r²SCAN": {"bader_charge_without_and_with_the_hole_e": [2.46, 2.89], "correction_for_the_hole's_images_already_included_eV": 2.32}}, {"line": "O 1s", "atom": "O9", "which_is": "surface O bonded to Al, and to W of the species", "atoms_like_it_with_itself": 1, "bond_lengths_ang": {"Al": [1.93], "species W": [1.76]}, "height_over_the_clean_face's_outermost_heavy_atom_ang": 1.4, "doubt": "Its energy was slow to settle, probably as electrons drifted into a level that the hole pulls down. So every functional's value may include some or all of that transfer, and a measured line may be split, or lie higher. ", "binding_energy_eV": {"r²SCAN": 536.46, "HSE06": 536.46, "PBEsol": 536.53}, "shifts": [{"from": "the substrate's own line", "eV": {"r²SCAN": 1.13, "HSE06": 1.23, "PBEsol": 1.07}, "initial-state_part_in_r²SCAN_eV": 1.91, "final-state_part_in_r²SCAN_eV": -0.78}], "in_r²SCAN": {"bader_charge_without_and_with_the_hole_e": [-1.08, -0.7], "correction_for_the_hole's_images_already_included_eV": 2.46}}, {"line": "Al 2p3/2", "atom": "Al10", "which_is": "surface Al bonded to 4 O, and to Cl of the species", "atoms_like_it_with_itself": 1, "bond_lengths_ang": {"O": [1.72, 1.77, 1.93, 2.2], "species Cl": [2.14]}, "height_over_the_clean_face's_outermost_heavy_atom_ang": 0.8, "binding_energy_eV": {"r²SCAN": 78.78, "HSE06": 78.7, "PBEsol": 78.6}, "shifts": [{"from": "the substrate's own line", "eV": {"r²SCAN": 0.09, "HSE06": 0.13, "PBEsol": 0.12}, "initial-state_part_in_r²SCAN_eV": -0.1, "final-state_part_in_r²SCAN_eV": 0.19}], "in_r²SCAN": {"bader_charge_without_and_with_the_hole_e": [2.48, 2.88], "correction_for_the_hole's_images_already_included_eV": 2.37}}], "agreement_of_the_functionals": {"shifts_whose_sign_they_agree_on": 10, "shifts_whose_sign_they_disagree_on": 0, "other_shifts_within_0.1_eV_of_zero_in_one_or_more": 1, "their_mean_span": "0.10 eV, or 7% of the shifts' mean size"}, "clean_face's_top_atoms'_binding_energies_in_r²SCAN_eV": ["Al bonded to 3 O, 0.0 Å deep: 79.04", "O bonded to 3 Al, 0.1 Å deep: 535.48", "Al bonded to 6 O, 1.0 Å deep: 78.19", "Al bonded to 6 O, 1.3 Å deep: 78.65"], "structure": {"about": "In Å, with z along the outward normal. The atoms with lines are numbered, and the rest of the species and the slab's nearest atoms follow.", "cell_ang": [[12.576, 0.0, 0.0], [-6.288, 10.891, 0.0], [0.0, 0.0, 21.0]], "atoms": ["W1 0.00 0.00 0.00", "Cl2 1.27 3.80 0.52", "O3 -0.40 -1.59 0.35", "Cl4 -2.33 0.93 0.55", "Cl5 0.47 0.83 2.03", "O6 -0.78 0.32 -1.84", "Al7 1.22 3.88 -1.60", "Al8 -2.54 0.85 -1.63", "O9 1.64 -0.07 -0.66", "Al10 2.29 -1.79 -1.26", "Cl 2.63 -2.64 0.68", "O -2.67 2.43 -2.25", "O -3.68 -0.26 -2.23", "O 3.62 -1.41 -2.27", "O 0.94 5.48 -2.25", "O 2.68 3.22 -2.33", "O 0.82 -1.93 -2.23", "O -0.04 2.80 -2.22", "Al 0.16 1.36 -3.17", "O 2.68 -3.74 -2.18", "Al -0.55 -1.41 -3.38", "Al 1.17 -3.42 -3.15", "O -1.75 -2.22 -2.20", "O 0.58 -0.14 -4.19", "Al 3.90 -2.85 -3.42", "O -1.12 1.76 -4.35", "Al -4.20 2.85 -3.08", "O -5.34 1.75 -2.20", "O -2.13 -0.84 -4.31", "Al 3.84 4.41 -3.06", "Al -0.57 5.93 -3.05", "Al -3.29 -1.80 -3.06", "O 3.49 5.93 -2.19", "O -3.94 1.40 -4.37", "Al -5.10 0.26 -3.36"]}, "run_times": ["the ground state of a slab in VASP, in PBEsol and then r²SCAN and then HSE06, with its answer to a field (146 atoms): 2,925 s on 16 vCPUs (AMD EPYC).", "a core hole of a slab in VASP, in PBEsol and then r²SCAN and then HSE06, 10 runs (146 atoms): 1,090 to 2,224 s each on 16 vCPUs (AMD EPYC, Intel Xeon)."]}